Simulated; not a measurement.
{"formula": "PaIrPd2", "space_group": "P4/mmm", "property": "plasma frequency and Fermi velocity", "method": {"name": "r²SCAN", "program": "The DFT code and BoltzTraP2 26.3.1", "known_error": "In our tests on 28 metals, its plasma frequencies missed the measured ones by 13% in the median and were mostly too high, most of all in the magnets Fe and FeSn, at 1.7 and 2.6 times the measured."}, "notes": ["BoltzTraP2 interpolated the bands from 648 irreducible k-points. The sums over the Fermi surface are at 300 K, without spin–orbit coupling. The plasma frequency is Drude's, unscreened. All electrons are taken to have one mean free path λ, which isn't calculated. Correlations that make electrons heavier are left out.", "In reality an actinide's 5f bands are much changed by spin–orbit coupling and by correlation, which are left out, so these figures are only a rough guide wherever those bands reach the Fermi level.", "The remaining notes are on the crystal's structure and ground state.", "Few compounds of Pa have been made, so a missing competing phase is likelier than usual.", "DFT can miss strong correlation in the 5f bands of protactinium, so the real states at the Fermi level may be quite different."], "caution": "Some of these results are doubtful; see the notes after them.", "values": {"plasma_frequency_eV": 0.81, "rms_fermi_velocity_1e5_m_per_s": 1.49, "resistivity_times_mean_free_path_1e-16_ohm_m2": 124, "lowest_plasma_frequency_eV": 0.79, "highest_plasma_frequency_eV": 0.83, "resistivity_times_mean_free_path_along_best_axis_1e-16_ohm_m2": 99.1, "resistivity_times_mean_free_path_along_worst_axis_1e-16_ohm_m2": 141}, "structure": {"cell": {"a": 4.012, "c": 4.275}, "sites": [["Pa", "1a", 0, 0, 0], ["Ir", "1c", 0.5, 0.5, 0], ["Pd", "2e", 0, 0.5, 0.5]], "relaxed_in": "r²SCAN", "starting_structure": "a calculated one from the Open Quantum Materials Database"}, "ground_state": {"method": "r²SCAN", "program": "dft", "energy_above_hull_meV_per_atom": 0, "magnetic_order": "none"}, "notes_on_the_results": {"notes": ["The plasma frequency is 0.79 eV in the ab plane and 0.83 along c, with a root mean square of 0.81. On their own k-mesh, these sums have 0.19 states per eV and atom at the Fermi level.", "The resistivity times λ is 141 × 10⁻¹⁶ Ω m² in the ab plane and 99.1 along c, with a harmonic mean of 124.", "In this method it has few carriers, whose number rests on a slight overlap of the bands, so these figures are only rough.", "The remaining notes are on the crystal's structure and ground state.", "Spin–orbit coupling takes the ground state's density of states at the Fermi level from 0.21 to 0.16 per eV per atom."]}, "run_times": {"this_property": ["r²SCAN single point with band energies, 5 runs (4 atoms, 588 k-points): from 5 s (bands at 112 k-points) to 8 s (bands at 648 k-points) on 4 vCPUs (AMD EPYC), summing to 33 s.", "BoltzTraP2, band interpolation and Boltzmann transport, 3 runs (4 atoms, 7 bands): from 6 s (112 irreducible k-points) to 7 s (648 irreducible k-points) on 4 vCPUs (AMD EPYC), summing to 20 s.", "Together these used 3.5 vCPU-minutes."]}}